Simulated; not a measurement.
{"material": "amorphous Ge₄₃Se₅₇", "family": "selector and phase-change alloys", "design": {"base": "Ge", "second": "Se", "second_percent": 57, "third": null, "third_percent": 0, "fourth": null, "fourth_percent": 0}, "nominal_atomic_percent": {"Ge": 43.0, "Se": 57.0}, "method": "One cell of this glass, which learned potentials quenched from the melt and DFT then relaxed. One cell's values scatter about the glass's. The melts were cooled under a load, which was chosen to bring six trial glasses near their measured densities. So fast a quench leaves more disorder than a real glass has, and the composition may really crystallise or unmix. VASP then calculated the cells in r²SCAN+rVV10 at one k-point, without spin. A cell counts as relaxed if no force is over 0.15 eV/Å. A learned potential proposes how the ions follow a strain or a field, and directions in which it slides are pinned. That can leave one cell's modulus a fifth too high. The moduli are Voigt's averages, an upper bound. Neighbours are counted within 0.4 Å of the sum of their covalent radii but not across four-membered rings, and their means are over the atoms. The mean bond length averages each kind of bond's median. The formation energy is from the elements' crystals and molecules, whose runs had their own cutoff and k-meshes, with no correction. The electrons' responses are plain r²SCAN's. The spectrum is of independent electrons on a finer mesh, with the empty bands raised by HSE06's shift. Tauc's line is fitted where α is 100,000 to 400,000 per cm. The index is at 1550 nm, from that spectrum alone. The index leaves out the defects' absorption, below the Tauc gap or under 0.25 eV in r²SCAN. A nearly gapless cell's index can be a fifth from the others'.", "check_against_measurements": {"summary": "Against measurements on chalcogenide films and glasses, this method's mean error, and its root-mean-square error in a change, were: density 3% low and 4% (32 cases, and 1 with no value); Young's modulus 14% low and 20% (32 cases); index 7% high and 11% (18 cases); dielectric constant κ 4% high and 24% (8 cases, and 2 with no value); Tauc gap 22% low and 29% (27 cases). Over amorphous materials of all sorts, they were 1% high and 2% for 50 bond lengths, and 1% high and 13% for 53 coordination numbers. Between like materials the Tauc gap did no better than predicting no change. There were too few cases to judge dielectric constant κ. No formation energy or thermal conductivity was compared.", "properties": {"density": {"bar": "met", "least_change_taken_as_resolved": "10%"}, "Young's modulus": {"bar": "missed, with an error in a change of 20%, against a bar of 13% and 44% for predicting no change", "least_change_taken_as_resolved": "22%"}, "refractive index": {"bar": "missed, with an error in a change of 11%, against a bar of 3.5% and 22% for predicting no change", "least_change_taken_as_resolved": "13%"}, "mean bond length": {"bar": "missed, with an error in a change of 2.7% among films, against a bar of 2% and 22% for predicting no change", "least_change_taken_as_resolved": "4%"}, "mean coordination number": {"bar": "missed, with an error in a change of 13% (15% among films), against a bar of 10% and 69% for predicting no change", "least_change_taken_as_resolved": "17%"}}, "failed": {"Tauc gap, between like materials": "an error in a change of 29%, against a bar of 9% and 24% for predicting no change"}}, "atoms_in_the_cell": {"Ge": 43, "Se": 57}, "density_g_per_cm3": 4.615, "youngs_modulus_gpa": 23.902, "mean_coordination": 2.88, "mean_bond_length_angstrom": 2.427, "formation_energy_ev_per_atom": -0.165, "static_dielectric_constant": 14.511, "refractive_index": 2.98, "tauc_gap_ev": 1.303, "bulk_modulus_gpa": 17.389, "shear_modulus_gpa": 9.403, "electronic_dielectric_constant": 8.38, "hse06_gap_between_levels_at_gamma_ev": 1.376, "failures": [], "structure_from_the_learned_potential": {"cubic_cell_side_angstrom": 13.862, "positions_angstrom": {"Ge": [[11.413, 0.949, 9.562], [4.894, 2.58, 12.718], [6.024, 6.478, 2.338], [11.843, 11.83, 7.145], [4.66, 11.722, 5.754], [0.693, 4.896, 7.707], [3.473, 7.661, 1.033], [11.812, 8.895, 2.404], [10.014, 13.307, 12.939], [6.001, 6.293, 12.707], [4.409, 2.443, 1.418], [7.636, 12.824, 3.9], [2.192, 1.9, 10.004], [10.553, 1.676, 2.972], [12.781, 7.113, 9.661], [6.584, 8.27, 7.78], [11.38, 4.438, 12.76], [12.08, 5.148, 2.339], [10.216, 8.893, 8.144], [12.919, 6.305, 13.105], [12.261, 2.22, 13.394], [6.031, 9.003, 12.527], [7.856, 3.138, 11.24], [0.893, 12.466, 9.282], [8.362, 11.779, 6.761], [6.468, 5.123, 5.624], [2.933, 10.487, 10.568], [1.47, 12.581, 5.374], [11.783, 13.754, 5.613], [7.179, 13.747, 11.697], [6.085, 0.807, 6.335], [9.272, 7.512, 13.749], [4.072, 8.202, 5.042], [2.214, 13.838, 2.569], [1.719, 9.734, 3.4], [3.361, 8.221, 9.341], [8.208, 2.019, 5.771], [9.743, 4.743, 10.982], [3.112, 13.296, 12.673], [11.122, 5.374, 9.014], [8.97, 10.793, 1.0], [0.718, 1.78, 0.247], [3.766, 3.782, 6.287]], "Se": [[0.093, 11.399, 3.672], [4.284, 13.827, 0.986], [1.535, 4.135, 5.585], [5.694, 4.322, 11.059], [6.926, 10.608, 5.025], [11.109, 11.633, 0.421], [11.747, 9.224, 9.911], [0.053, 0.802, 8.92], [5.234, 3.517, 4.374], [0.62, 13.343, 0.733], [0.091, 0.77, 5.367], [8.395, 9.9, 12.659], [0.541, 6.851, 11.37], [3.727, 6.075, 2.812], [3.95, 10.496, 3.57], [2.353, 4.341, 9.277], [12.187, 0.291, 11.931], [10.214, 1.53, 0.615], [0.241, 5.409, 1.084], [1.583, 8.011, 4.944], [10.333, 1.451, 6.709], [6.788, 4.916, 0.788], [0.257, 7.242, 7.711], [10.164, 4.926, 0.897], [5.705, 7.922, 10.081], [7.489, 6.697, 4.2], [4.714, 5.836, 7.056], [3.219, 12.413, 9.077], [12.452, 3.77, 7.84], [4.401, 9.474, 7.367], [11.729, 8.298, 13.684], [10.889, 12.384, 9.238], [12.415, 3.048, 3.487], [10.978, 9.881, 6.114], [8.073, 4.062, 7.002], [1.593, 9.076, 1.086], [6.397, 12.916, 7.878], [8.179, 10.085, 8.696], [7.31, 1.947, 13.295], [0.28, 11.166, 7.349], [1.62, 2.932, 12.245], [8.136, 1.311, 9.836], [0.638, 11.117, 11.196], [4.739, 0.756, 11.152], [9.3, 9.115, 2.592], [4.397, 1.927, 7.618], [8.942, 6.891, 11.287], [4.199, 11.024, 12.541], [7.293, 12.354, 1.471], [3.488, 6.451, 12.891], [5.275, 13.858, 4.249], [9.819, 6.668, 7.451], [10.983, 13.267, 3.454], [1.97, 2.577, 2.149], [11.715, 6.835, 3.868], [5.692, 8.665, 1.387], [8.361, 2.472, 3.442]]}}, "structure_relaxed_by_dft": {"cubic_cell_side_angstrom": 13.999, "positions_angstrom": {"Ge": [[11.512, 0.949, 9.695], [5.036, 2.707, 12.847], [6.066, 6.484, 2.388], [11.953, 11.938, 7.225], [4.701, 11.846, 5.832], [0.708, 4.895, 7.82], [3.533, 7.762, 1.089], [11.944, 8.9, 2.39], [10.112, 13.425, 13.115], [6.069, 6.427, 12.871], [4.492, 2.368, 1.403], [7.692, 12.928, 3.99], [2.156, 1.849, 10.144], [10.698, 1.676, 3.01], [12.922, 7.194, 9.776], [6.623, 8.28, 7.908], [11.502, 4.445, 12.909], [12.142, 5.169, 2.361], [10.329, 8.963, 8.223], [13.0, 6.335, 13.244], [12.4, 2.221, 13.56], [6.05, 9.151, 12.748], [7.97, 3.22, 11.271], [0.894, 12.617, 9.322], [8.443, 11.851, 6.794], [6.551, 5.108, 5.647], [2.953, 10.633, 10.632], [1.42, 12.711, 5.355], [11.866, 13.862, 5.677], [7.126, 13.975, 11.638], [6.184, 0.832, 6.394], [9.284, 7.589, 13.867], [4.211, 8.401, 5.072], [2.276, 13.964, 2.534], [1.733, 9.85, 3.475], [3.408, 8.32, 9.435], [8.334, 1.995, 5.811], [9.884, 4.809, 11.116], [3.038, 13.472, 12.722], [11.277, 5.459, 9.142], [9.094, 10.897, 1.051], [0.758, 1.77, 0.206], [3.815, 3.836, 6.429]], "Se": [[0.038, 11.467, 3.672], [4.319, 13.923, 0.903], [1.571, 4.183, 5.703], [5.813, 4.487, 11.194], [6.939, 10.705, 5.074], [11.228, 11.736, 0.42], [11.872, 9.312, 9.985], [13.993, 0.806, 8.987], [5.233, 3.525, 4.465], [0.632, 13.472, 0.749], [0.023, 0.757, 5.422], [8.472, 9.979, 12.871], [0.51, 6.866, 11.513], [3.751, 6.163, 2.873], [3.938, 10.697, 3.585], [2.414, 4.293, 9.335], [12.296, 0.261, 12.095], [10.356, 1.527, 0.654], [0.184, 5.482, 1.117], [1.715, 8.182, 5.09], [10.469, 1.487, 6.781], [6.78, 4.943, 0.783], [0.26, 7.248, 7.816], [10.248, 4.948, 0.902], [5.745, 8.046, 10.229], [7.609, 6.64, 4.195], [4.836, 5.914, 7.106], [3.23, 12.592, 9.123], [12.574, 3.812, 7.974], [4.493, 9.575, 7.462], [11.786, 8.318, 13.773], [11.015, 12.481, 9.335], [12.567, 3.061, 3.485], [11.119, 9.954, 6.197], [8.191, 4.073, 7.015], [1.629, 9.153, 1.164], [6.53, 13.058, 7.946], [8.265, 10.13, 8.733], [7.428, 1.993, 13.312], [0.272, 11.303, 7.389], [1.544, 2.985, 12.316], [8.143, 1.425, 9.808], [0.632, 11.292, 11.247], [4.749, 0.891, 11.284], [9.432, 9.217, 2.652], [4.497, 1.954, 7.711], [8.992, 6.936, 11.398], [4.154, 11.222, 12.658], [7.443, 12.506, 1.527], [3.539, 6.628, 13.029], [5.359, 13.991, 4.287], [9.882, 6.714, 7.61], [11.098, 13.388, 3.491], [2.02, 2.596, 2.087], [11.777, 6.855, 3.899], [5.79, 8.72, 1.473], [8.47, 2.414, 3.458]]}}, "run_times": ["melt and quench on a learned NEP in LAMMPS, and an anneal on PET-MAD-S 1.6, 6 runs (100 atoms): 814 to 898 s each on 4 vCPUs (Intel Xeon).", "r²SCAN+rVV10 relaxation in VASP, 6 runs (100 atoms): 328 to 1,260 s each on 16 vCPUs (AMD EPYC, Intel Xeon).", "r²SCAN response to a field in VASP, 4 runs (100 atoms): 1,115 to 2,307 s each on 16 vCPUs (AMD EPYC, Intel Xeon).", "r²SCAN+rVV10 force constants in VASP, 4 runs (100 atoms): 398 to 4,824 s each on 16 vCPUs (AMD EPYC, Intel Xeon).", "r²SCAN+rVV10 elastic constants in VASP, 6 runs (100 atoms): 654 to 1,059 s each on 16 vCPUs (AMD EPYC, Intel Xeon).", "HSE06 levels in VASP, 4 runs (100 atoms): 117 to 226 s each on 16 vCPUs (AMD EPYC, Intel Xeon).", "r²SCAN optical spectrum in VASP, 4 runs (100 atoms): 336 to 565 s each on 16 vCPUs (AMD EPYC, Intel Xeon)."]}